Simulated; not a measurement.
{"formula": "Ti2Ni2GeSb", "space_group": "I-42d", "property": "lattice thermal conductivity", "of": {"temperature_K": 300}, "method": {"name": "the phonons' Boltzmann equation with three-phonon, four-phonon and isotope scattering but none by electrons, and wave-like tunnelling between branches, on forces from r²SCAN", "program": "The DFT code, phono3py 4.13 and FourPhonon 1.3, with our own scripts for the force constants", "known_error": "In our test on six metals, against the lattice's part in published calculations that have the electrons' scattering, three came within 15% and three were about 2 to 4 times too high, and four carbides and nitrides that we checked for their high values were 4 to 9 times too high."}, "notes": ["The crystal is taken as perfectly ordered, and any mixing of its elements on one kind of site, as in a solid solution, would usually lower the conductivity, and greatly if their masses differ widely.", "The conductivity is a mean over directions, for the perfect lattice as it is at 0 K, whether or not that survives to this temperature.", "The force constants were fitted to the forces in 118 randomly displaced supercells, without the long-range forces of Born charges, which need a gap.", "In r²SCAN the crystal has no gap, or one of under 0.1 eV. Heat that electrons carry, which is most of a good metal's, is left out, and so is their scattering of phonons. In our test, InAs, InSb and black phosphorus, whose calculated gaps are under 0.1 eV, came within 13% of their measured conductivities. Cu, TiC and θ-TaN came within 15% of the lattice's part in published calculations that have that scattering, but W was 4 times as high. Al was about 2 to 3.5 times as high as published even without it. TiN, HfN, TaC and NbC, which were checked for their high values, were 4 to 9 times as high as published lattice parts.", "The strongest bonds set the cubic forces' share, which says little of a loosely held atom.", "The carriers' medians are weighted by the heat that each mode carries, and that of the free path needn't be the product of the other two. These medians follow whichever modes still carry the heat, so more scattering can raise them.", "Branches are counted from the lowest at each wavevector.", "The phonons' mesh has 810 wavevectors, and a listed mode's share of the heat is that of all its equivalent wavevectors together. The modes nearest Γ also stand for the longer waves that the mesh misses, so their shares, and those of the lowest frequencies, depend on the mesh.", "Tunnelling between branches is in the conductivity, and is left out of the shares of the heat and of the medians.", "The heat capacity and the diffusivity too are the vibrations' alone.", "The supercells' electrons are smeared by 0.2 eV, which weakens any anomaly that comes from the Fermi surface.", "Wavevectors q are in the reciprocal axes of the conventional cell.", "The values leave out spin–orbit coupling."], "values": {"conductivity_W_per_m_K": 9.7, "conductivity_by_axis_W_per_m_K": {"a": 9.8, "b": 9.8, "c": 9.6}, "isotopically_pure_conductivity_W_per_m_K": 10, "conductivity_in_100_nm_grains_W_per_m_K": 5.9, "conductivity_by_axis_within_one_100_nm_grain_W_per_m_K": {"a": 6.0, "b": 6.0, "c": 5.6}, "frequency_below_which_heat_is_carried_in_100_nm_grains_cm-1": {"50%": 89, "90%": 192}, "percent_of_heat_by_the_lowest_three_branches_in_100_nm_grains": 68, "lattice_thermal_diffusivity_mm2_per_s": 4.1, "isochoric_heat_capacity_MJ_per_m3_K": 2.39, "heat_carriers": {"median_free_path_nm": 57, "median_speed_km_per_s": 3.1, "median_lifetime_ps": 14, "percent_of_heat_capacity_that_carries_half_the_heat": 0.97}, "frequency_below_which_heat_is_carried_cm-1": {"50%": 74, "90%": 156}, "percent_of_heat_by_frequency_cm-1": {"0 to 25": 6, "25 to 50": 21, "50 to 75": 24, "75 to 100": 21, "100 to 125": 12, "125 to 150": 5, "150 to 175": 3, "175 to 200": 3, "200 to 225": 3, "over 225": 3}, "percent_of_heat_by_branch": {"1": 23, "2": 24, "3": 32, "4": 3, "5": 1, "6": 1, "7 to 36": 16}, "modes_that_carry_the_most_heat": [{"branch": 3, "at": "q = (1/9, 0, 1/5)", "equivalent_wavevectors": 8, "frequency_cm-1": 51, "speed_km_per_s": 5.8, "lifetime_ps": 37, "percent_of_heat": 4.3}, {"branch": 3, "at": "q = (1/9, 0, 0)", "equivalent_wavevectors": 4, "frequency_cm-1": 38, "speed_km_per_s": 5.8, "lifetime_ps": 52, "percent_of_heat": 3.8}, {"branch": 3, "at": "q = (1/9, 1/9, 1/5)", "equivalent_wavevectors": 8, "frequency_cm-1": 64, "speed_km_per_s": 5.7, "lifetime_ps": 28, "percent_of_heat": 2.9}, {"branch": 3, "at": "q = (0, 0, 1/5)", "equivalent_wavevectors": 2, "frequency_cm-1": 34, "speed_km_per_s": 5.8, "lifetime_ps": 86, "percent_of_heat": 2.8}, {"branch": 1, "at": "q = (1/9, 0, 1/5)", "equivalent_wavevectors": 8, "frequency_cm-1": 28, "speed_km_per_s": 3.2, "lifetime_ps": 65, "percent_of_heat": 2.4}, {"branch": 3, "at": "q = (2/9, 1/9, 1/5)", "equivalent_wavevectors": 16, "frequency_cm-1": 89, "speed_km_per_s": 5.2, "lifetime_ps": 15, "percent_of_heat": 2.2}, {"branch": 1, "at": "q = (1/9, 0, 0)", "equivalent_wavevectors": 4, "frequency_cm-1": 22, "speed_km_per_s": 3.3, "lifetime_ps": 87, "percent_of_heat": 2.1}, {"branch": 2, "at": "q = (1/9, 0, 0)", "equivalent_wavevectors": 4, "frequency_cm-1": 22, "speed_km_per_s": 3.4, "lifetime_ps": 84, "percent_of_heat": 2.1}], "heat_capacity_weighted_anharmonic_linewidth_percent_of_frequency": 0.59, "cubic_forces_at_classical_thermal_displacements_percent_of_harmonic": 15, "four_phonon_percent_of_heat_carrying_phonons_scattering": 3, "tunnelling_percent_of_conductivity": 3}, "structure": {"cell": {"a": 5.778, "c": 11.509}, "sites": [["Ti", "8c", 0, 0, 0.2444], ["Ni", "8d", 0.2396, 0.25, 0.125], ["Ge", "4a", 0, 0, 0], ["Sb", "4b", 0, 0, 0.5]], "relaxed_in": "r²SCAN", "starting_structure": "a guess, made by putting other elements into another crystal's structure, and relaxing or resizing it with learned potentials"}, "ground_state": {"method": "r²SCAN", "program": "dft", "energy_above_hull_meV_per_atom": 39, "magnetic_order": "none"}, "notes_on_the_results": {"notes": ["The conductivity would be 4% higher without four-phonon scattering, and unchanged in the relaxation-time approximation.", "Our own correction for the longest sound waves, which phono3py's mesh samples poorly, gives 11% of the conductivity.", "The grains' walls are taken to scatter every phonon. The conductivity in grains includes 0.27 W/(m K) of tunnelling, which was calculated again with the walls' scattering added to the modes' widths. The values by axis within one grain include tunnelling.", "By the fitted force constants, the lowest optical mode at Γ is 115 cm⁻¹, moving the atoms mostly along c, with 65% of its kinetic energy on Sb, 22% on Ti and 11% on Ni; and the lowest mode of the waves that double the cell, at the zone-boundary point q = (0, 0, 1), is 86 cm⁻¹, moving the atoms mostly perpendicular to c, with 47% of its kinetic energy on Sb, 25% on Ni, 17% on Ti and 10% on Ge. A mode can be low because its atoms are heavy, so these shares needn't show which atom is held most loosely.", "A separate calculation of its harmonic spectrum, by frozen waves, found no imaginary mode at its own wavevectors."]}, "run_times": {"this_property": ["Drawing of randomly displaced supercells: 2 s on 4 vCPUs (Intel Xeon).", "r²SCAN single point, 122 runs: from 14 s (36 atoms, 32 k-points) to 86 s (60 atoms, 60 k-points) on 16 vCPUs (AMD EPYC), summing to 90 min.", "phono3py and FourPhonon, phonon Boltzmann transport with three-phonon scattering and randomly sampled four-phonon processes, after a fit of force constants to given forces (12 atoms, 810 three-phonon q-points): 4.1 min on 16 vCPUs (AMD EPYC).", "Together these used 25 vCPU-hours."]}}